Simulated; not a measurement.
{"formula": "Ca2La2Pd3", "space_group": "R-3m", "property": "electric field gradients and quadrupole couplings", "method": {"name": "r²SCAN", "program": "our DFT code", "known_error": "In our tests on 74 crystals, 83 quadrupole couplings of various elements lay typically 10% from the measured ones, and within 25% four times in five, though small ones can be far off."}, "notes": ["The gradients are for atoms at rest. Vzz is the tensor's principal value of largest size. A coupling is the size of eQVzz/h, for the isotope's tabulated quadrupole moment Q (Stone, IAEA, INDC(NDS)-0833, 2021). A site's number counts its element's sites in the structure's order."], "caution": "Some of these results are doubtful; see the notes after them.", "structure": {"cell": {"a": 5.101, "c": 24.583}, "sites": [["Ca", "6c", 0, 0, 0.1279], ["La", "6c", 0, 0, 0.3784], ["Pd", "3a", 0, 0, 0], ["Pd", "6c", 0, 0, 0.2541]], "relaxed_in": "r²SCAN", "starting_structure": "a calculated one from the Alexandria database"}, "values": {"sites": {"Ca": {"Vzz_1e21_V_per_m2": -2.24, "asymmetry": 0.0, "isotope": "43Ca", "quadrupole_coupling_size_MHz": 2.21, "highest_NQR_line_MHz": 0.473}, "La": {"Vzz_1e21_V_per_m2": 7.73, "asymmetry": 0.0, "Vzz_axis": "along c (towards a neighbouring Pd)", "isotope": "139La", "quadrupole_coupling_size_MHz": 38.5, "highest_NQR_line_MHz": 8.25}, "Pd1": {"Vzz_1e21_V_per_m2": -3.82, "asymmetry": 0.0, "isotope": "105Pd", "quadrupole_coupling_size_MHz": 60.9, "highest_NQR_line_MHz": 18.3}, "Pd2": {"Vzz_1e21_V_per_m2": 0.34, "asymmetry": 0.0, "isotope": "105Pd", "quadrupole_coupling_size_MHz": 5.41, "highest_NQR_line_MHz": 1.62}}}, "ground_state": {"method": "r²SCAN", "program": "our DFT code", "energy_above_hull_meV_per_atom": 63, "magnetic_order": "none"}, "notes_on_the_results": {"notes": ["The gradient at Pd1 and Pd2 is what is left of large parts that cancel. In our repeats of gradients over 0.3 × 10²¹ V/m² that passed our other checks, our DFT code's and VASP's sizes differed by over a quarter at 3 of 36 sites of Pd and 12 of 55 of Pt.", "At Ca, Pd1 and Pd2, a coarser mesh of k-points may change the gradient by up to a quarter, or by 0.04 × 10²¹ V/m² where it is small."]}, "run_times": {"this_property": ["Our DFT code, r²SCAN single point with electric field gradients, 2 runs (7 atoms): 8 s (1,323 k-points) and 14 s (2,048 k-points) on 16 vCPUs (AMD EPYC)."]}}